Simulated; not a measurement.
{"formula": "CsCN7", "space_group": "P2_12_12_1", "property": "piezoelectric response", "method": {"name": "r²SCAN, from the Berry phases and stresses of strained cells, the Born charges and the vibrations at Γ, at 0 K", "program": "dft", "known_error": "In our tests of r²SCAN on three crystals like wurtzite, d₃₃ was 2 to 20% from the measured one, and a soft crystal's coefficients, or those whose electrons' and atoms' parts largely cancel, can be much further off."}, "notes": ["The coefficients are the independent ones of one domain, in Voigt's notation, with x along a and y in the plane of a and b. e is for a held strain, and d for a free crystal. Both change sign in the inverted crystal.", "The remaining notes are on the crystal's structure and ground state.", "The gap in r²SCAN is typically 20 to 30% too narrow, by our tests."], "caution": "Some of these results are doubtful; see the notes after them.", "values": {"largest_longitudinal_e_C_per_m2": 0.03, "largest_longitudinal_d_pC_per_N": null, "largest_shear_d_pC_per_N": null, "size_of_hydrostatic_d_pC_per_N": 0.0, "largest_longitudinal_g_mV_m_per_N": null, "largest_thickness_coupling_k2_percent": 0.1, "largest_shear_thickness_coupling_k2_percent": null, "largest_clamped_film_e31f_C_per_m2": 0.07, "largest_harvesting_figure_GPa": 0.12, "e_C_per_m2": {"e14": 0.07, "e25": 0.0, "e36": 0.01}, "d_pC_per_N": null, "elastic_constants_GPa": {"C11": 17.5, "C12": 9.8, "C13": 8.2, "C22": 34.6, "C23": 6.7, "C33": 12.6, "C44": 4.4, "C55": 6.3, "C66": 8.0}}, "structure": {"cell": {"a": 4.32, "b": 7.229, "c": 18.715}, "sites": [["Cs", "4a", 0.0808, 0.1415, 0.1723], ["C", "4a", 0.1746, 0.8425, 0.887], ["N", "4a", 0.0409, 0.0413, 0.4761], ["N", "4a", 0.0439, 0.4273, 0.9874], ["N", "4a", 0.0462, 0.0018, 0.8663], ["N", "4a", 0.0767, 0.6974, 0.8495], ["N", "4a", 0.1087, 0.1801, 0.4416], ["N", "4a", 0.1259, 0.2712, 0.6968], ["N", "4a", 0.1442, 0.4505, 0.6868]], "relaxed_in": "r²SCAN", "starting_structure": "a measured one from the Crystallography Open Database"}, "ground_state": {"method": "r²SCAN", "program": "dft", "energy_above_hull_meV_per_atom": 363, "magnetic_order": "none"}, "notes_on_the_results": {"notes": ["Strain coefficients, for a free crystal, as calculated but too unsure to count: d₁₄ = 16.1, d₂₅ = −0.3 and d₃₆ = 1.5 pC/N.", "The longitudinal e is largest in size along (x, y, z) = (0.58, 0.58, 0.58), at +0.03 C/m². Of that, −0.01 comes from the electrons with the atoms held, and +0.04 from the atoms' shifts.", "A plate's most nearly longitudinal thickness vibration has a coupling k² of up to 0.1%, with the plate's normal along (x, y, z) = (0.59, 0.49, 0.64). Along it, the static permittivity with the cell held is 4.9, and the stiffness against stretching is 20 GPa. A shear thickness vibration's k² is too unsure to count as a result, since a small error in the forces would change it by more than a quarter.", "In a film that its substrate holds in the plane, the transverse coefficient e₃₁,f, which is the charge on its faces for a stretch in the plane, is up to 0.07 C/m² in size, with the film's normal along a. With that normal, e₃₁,f is −0.07 C/m² for a stretch along (x, y, z) = (0.00, 0.71, −0.71), against +0.07 for one across that. Of the −0.07, +0.02 comes from the electrons with the atoms held, and −0.09 from the atoms' shifts, to which the vibration at 56 cm⁻¹ (67% N and 30% Cs, by kinetic energy) gives −0.05. The harvesting figure e₃₁,f²/ε is up to 0.12 GPa, with the normal along a, where the film's relative permittivity is 4.8.", "The strain coefficients d are too unsure to count one by one, since together they would change by more than a quarter with C₁₁, C₂₂, … C₆₆ each 1 GPa stiffer and the vibrations stiffer by their likely error. Most of that change comes from the vibrations, the lowest of which is at 19 cm⁻¹. So stiffened, the largest longitudinal d would be 1.8 pC/N, a plate's largest voltage coefficient g would be 42.6 mV m/N and the largest shear coefficient would be 9.5 pC/N. The crystal isn't polar, so an equal pressure on all sides gives no polarisation.", "No total e here reaches 0.1 C/m², and two programs' values can differ by 0.02 C/m², so e and the figures that follow from it are rough.", "Those oversensitive figures came out as follows: the shear k² 0.6%, the largest longitudinal d 3.3 pC/N, a plate's largest g 77.0 mV m/N and the largest shear coefficient 16.1 pC/N.", "The lowest vibration at Γ, at 19 cm⁻¹, is too near zero to tell whether the crystal would distort."]}, "run_times": {"this_property": ["r²SCAN DFPT Γ-point phonons, permittivity and Born charges with their ground state (36 atoms, 16 k-points, further k-points of its own for the field's response): 1.8 min on 16 vCPUs (AMD EPYC).", "r²SCAN single point with Berry-phase polarisation, 7 runs (36 atoms, 48 k-points): 15 to 26 s each on 16 vCPUs, summing to 2.0 min.", "Together these used 61 vCPU-minutes."]}}